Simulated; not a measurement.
{"formula": "NaP2", "space_group": "C2/m", "property": "orbital make-up of the electronic states", "method": {"name": "r²SCAN, with Löwdin's projections of the states", "program": "our DFT code", "known_error": "In our tests on 61 crystals, our DFT code and VASP agreed within 0.05 eV on a centre and 1 point on a share nine times in ten, but another choice of orbitals often changes a share by 10 to 60% of itself, and typically moves a centre by 0.1 eV, or by 0.3 for an early metal's d and 0.7 for a metal's p."}, "notes": ["Our DFT code projects the states on free atoms' orbitals, made orthogonal by Löwdin's method, and our own script averages over energy, so counts and shares are approximate.", "A shell's centre is the mean energy of the middle 80% of its filled states, over all its element's atoms, and its marks are the means around their 10% and 90% points. Its count includes its share of the bonds, so a formally empty shell has one too.", "Energies are from the valence-band top, and states are counted down to −17 eV. A shell may have gaps between its marks, so its centre is a mean and needn't be a level. Weight in a distant band can pull a mark far out, and the centre too.", "The shares of the highest filled and the lowest empty state are means over any states that are degenerate with them. Those within 0.3 eV can differ, since a flatter band nearby can outweigh that state."], "caution": "Some of these results are doubtful; see the notes after them.", "values": {"filled_shells": {"P 3p": {"electrons_per_atom": 3.6, "centre_eV": -3.88, "lower_mark_eV": -9.5, "upper_mark_eV": -1.1}}, "shares_within_0.3_eV_of_the_valence_band_top_percent": {"P 3p": 89, "the rest": 11}, "shares_within_0.3_eV_of_the_conduction_band_bottom_percent": {"P 3p": 54, "the rest": 46}, "shares_of_the_highest_filled_state_percent": {"P 3p": 91, "the rest": 9}, "shares_of_the_lowest_empty_state_percent": {"P 3p": 50, "the rest": 50}}, "structure": {"cell": {"a": 12.906, "b": 3.334, "c": 6.016, "beta": 99.01}, "sites": [["Na", "4i", 0.1658, 0, 0.2309], ["P", "4i", 0.135, 0, 0.734], ["P", "4i", 0.4781, 0, 0.3132]], "relaxed_in": "r²SCAN", "starting_structure": "a calculated one from the Open Quantum Materials Database"}, "ground_state": {"method": "r²SCAN", "program": "our DFT code", "energy_above_hull_meV_per_atom": 15, "magnetic_order": "none"}, "notes_on_the_results": {"notes": ["The rest of the states lies in shells that aren't named, such as most elements' outer s, or in no orbital, as between the atoms. At the conduction-band bottom it is so large that the named shells are a poor description. Most metals' empty p shells aren't projected on, so their neighbours' counts and shares take in part of that weight.", "The remaining notes are on the crystal's structure and ground state.", "At its size, the gap in r²SCAN is typically 20 to 40% too narrow, by our tests, and can be under half the real one."]}, "run_times": {"this_property": ["Our DFT code, r²SCAN single point with density of states (6 atoms, 320 k-points, 2,890-point k-mesh for the density of states): 14 s on 16 vCPUs (AMD EPYC)."]}}